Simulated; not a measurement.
{"formula": "SrAgCu2F8", "space_group": "I-4", "property": "relaxed structure and formation energy", "method": {"name": "r²SCAN+U (U = 3 eV on Cu)", "program": "dft", "known_error": "On oxides, oxysalts and halides of mono- and divalent Cu in our tests, each left out of the fit of its elements' energies, it missed measured formation enthalpies by 0.02 eV per atom on average. Its competing phases and elements may have used any of our builds. Put on one zero, their energies agreed within 0.13 meV per atom in nine of ten, but about one magnetic run in fifty ended in another state."}, "notes": ["A learned potential took the relaxation's first steps, and DFT finished it. No distortion of lower symmetry was looked for, except any that an order of spins or orbitals brings, so the crystal may be unstable against one.", "The hull is built from a list of measured and predicted phases of these elements, in the same method. Most of those were relaxed by a learned potential and then loosely by DFT, which in a few left the potential's cell as it was.", "The energies of the metals with a U, and of O₂, F₂ and Cl₂, each have a shift that is fitted to measured formation enthalpies.", "A label such as Cu1 counts that element's sites, in the structure's order.", "The formation energy is relative to fcc Ag, fcc Sr (ferromagnetic in r²SCAN, unlike the real metal; the moments lower that metal by about 8 meV per Sr atom), Cu's fitted energy and F₂'s fitted energy.", "Our list of phases has no other structure of this formula, so none was compared.", "r²SCAN+U can choose the wrong magnetic order, or give one to a crystal that really has none.", "Where Cu is beyond divalent, the gap and the moments can be false: r²SCAN with a U gave both to LaCuO₃, whose films are paramagnetic metals (Wang et al., arXiv:2504.07369, 2025)."], "caution": "Some of these results are doubtful; see the notes after them.", "structure": {"cell": {"a": 5.506, "c": 10.65}, "sites": [["Ag", "2a", 0, 0, 0], ["Sr", "2c", 0, 0.5, 0.25], ["Cu", "2b", 0, 0, 0.5], ["Cu", "2d", 0, 0.5, 0.75], ["F", "8g", 0.1346, 0.2036, 0.8], ["F", "8g", 0.1663, 0.7095, 0.4577]], "relaxed_in": "r²SCAN+U (U = 3 eV on Cu)", "before_relaxation": {"source": "a calculated one from the Alexandria database", "space_group": "I-4", "cell": {"a": 5.675, "c": 10.277}, "sites": [["Ag", "2a", 0, 0, 0], ["Sr", "2c", 0, 0.5, 0.25], ["Cu", "2b", 0, 0, 0.5], ["Cu", "2d", 0, 0.5, 0.75], ["F", "8g", 0.1173, 0.1991, 0.7744], ["F", "8g", 0.1379, 0.7029, 0.4739]]}}, "values": {"formation_energy_eV_per_atom": -2.23, "energy_above_hull_meV_per_atom": 115, "band_gap_eV": 0.45, "gap_is_direct": false, "least_direct_gap_eV": 0.6, "density_g_per_cm3": 4.88, "volume_Å3_per_atom": 13.45, "magnetic_order": "ferrimagnetic", "kind_of_order_is_decided_in_this_method": false, "net_moment_μB_per_formula_unit": 1.0, "dimensions_of_bonding": 3, "is_polar": false, "nearest_neighbours_Å": {"Cu–F": 1.87, "Ag–F": 2.22, "Sr–F": 2.36}, "neighbours": {"Ag": "8 F (4 at 2.22 and 4 at 2.52 Å)", "Sr": "8 F (4 at 2.36 and 4 at 2.66 Å)", "Cu1": "4 F at 1.90 Å [CuF₄, with angles of 93 and 153°]", "Cu2": "4 F at 1.87 Å [CuF₄, with angles of 95 and 147°]", "F1": "1 Cu at 1.87 Å, 1 Sr at 2.36 Å and 1 Ag at 2.52 Å", "F2": "1 Cu at 1.90 Å, 1 Ag at 2.22 Å (Cu–F–Ag 142°) and 1 Sr at 2.66 Å"}, "shortest_distances_of_other_pairs_Å": {"Ag–Sr": 3.83, "Ag–Cu": 3.83, "Sr–Cu": 3.83, "Cu–Cu": 3.83}, "lowest_mixture_of_other_formulas": [{"formula": "CuF2", "space_group": "P2_1/c", "share_of_atoms": 0.5, "formation_energy_eV_per_atom": -1.878, "structure_is_from": "the Materials Project"}, {"formula": "SrAgF4", "space_group": "I4/mcm", "share_of_atoms": 0.5, "formation_energy_eV_per_atom": -2.813, "structure_is_by_analogy": true}], "energy_above_that_mixture_meV_per_atom": 115}, "notes_on_the_results": {"notes": ["Through its 8 F, Ag shares edges with 4 Sr, and corners with 8 Cu. Through its 8 F, Sr shares edges with 4 Ag, and corners with 8 Cu. Through its 4 F, each Cu shares corners with 4 Ag and 4 Sr.", "The magnetic order is undecided, since the lowest states are too close to rank with confidence.", "Occupations of the d shells' natural orbitals, out of 1 for each spin, with U = 3 eV on Cu: Cu1, majority 0.99 × 4, 0.98 and minority 1.00 × 2, 0.99, 0.98, 0.24; Cu2, majority 1.00 × 2, 0.99 × 3 and minority 1.00 × 2, 0.99, 0.98, 0.23.", "The electrons with a U may settle in several states, and this is the lowest that a search found in this cell.", "The band gap runs from the top of the valence bands at the zone-boundary point k = (0.5, 0.5, 0) in the majority spin to the bottom of the conduction bands at the zone-boundary point k = (0.5, 0.5, 0) in the other. The least direct gap within one spin lies at the zone-boundary point k = (0.5, 0.5, 0). Here k is in the reciprocal axes of the conventional cell.", "The crystal has moments on Ag, which has no U, and in our tests on such compounds the gap in r²SCAN+U was typically a third of HSE06's."]}, "run_times": {"relaxation_and_ground_state": ["The learned potential PET-MAD, first guess at the structure, which DFT may not use (12 atoms): 12 s on 4 vCPUs (AMD EPYC).", "r²SCAN+U single point, 13 runs (12 atoms): from 9 s (75 k-points, light settings) to 54 s (256 k-points, spin-polarised) on 4 vCPUs (AMD EPYC), summing to 4.9 min.", "r²SCAN+U single point, 9 runs (24 atoms, spin-polarised): from 19 s to 55 s (both of those: 64 k-points, light settings) on 16 vCPUs (AMD EPYC), summing to 4.4 min.", "r²SCAN+U search for the lowest filling of the orbitals, 2 runs (12 atoms, 16 k-points, spin-polarised, light settings): 12 to 13 s each on 4 vCPUs (AMD EPYC).", "r²SCAN+U relaxation, 2 runs (12 atoms, spin-polarised): 12 s (128 k-points, 2 steps) and 37 s (245 k-points, 11 steps) on 16 vCPUs (AMD EPYC).", "r²SCAN+U single point with band energies, 2 runs (12 atoms, 256 k-points, spin-polarised): 13 s (bands at 5 k-points) and 24 s (bands at 127 k-points) on 16 vCPUs (AMD EPYC).", "Together these used 1.9 vCPU-hours."]}}